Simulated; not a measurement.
{"formula": "LiSr3As2H", "space_group": "Pnma", "property": "refractive index and optical absorption", "method": {"name": "r²SCAN by independent particles, moved to HSE06's gap, without excitons, local fields, phonons or spin–orbit coupling", "program": "dft", "known_error": "In our tests on 54 crystals with direct gaps over 1.2 eV, it missed the refractive index measured below the gap by 3% on average, while Abbe numbers were about a quarter too high, and absorption near the edge was often only half the measured."}, "notes": ["The onsets share the error of HSE06's gap. In our tests on 150 semiconductors to which it gave 1 to 4 eV, HSE06 missed the measured gap by 0.3 eV on average, and was up to about 1 eV too narrow in ionic ones.", "The remaining notes are on the crystal's structure and ground state.", "The gap in r²SCAN is typically 20 to 30% too narrow, by our tests."], "structure": {"cell": {"a": 12.055, "b": 4.473, "c": 12.619}, "sites": [["Li", "4c", 0.1349, 0.25, 0.1431], ["Sr", "4c", 0.0624, 0.25, 0.3787], ["Sr", "4c", 0.2055, 0.25, 0.702], ["Sr", "4c", 0.3687, 0.25, 0.4399], ["As", "4c", 0.3127, 0.25, 0.0153], ["As", "4c", 0.4751, 0.25, 0.6759], ["H", "4c", 0.2385, 0.25, 0.2763]], "relaxed_in": "r²SCAN", "starting_structure": "a calculated one from the Materials Project"}, "values": {"refractive_index_at_long_wavelengths": 2.6, "electronic_permittivity": 6.78, "refractive_index_at_589_nm": 3.01, "refractive_index_at_589_nm_by_polarisation": {"along a": 2.95, "along b": 3.07, "along c": 3.01}, "birefringence_at_long_wavelengths": 0.017, "birefringence_at_589_nm": 0.112, "abbe_number": null, "onset_of_direct_absorption_at_1_per_μm_eV": 2.29, "onset_above_band_gap_eV": 0.16, "onset_of_direct_absorption_at_10_per_μm_eV": 2.67, "direct_absorption_at_589_nm_per_μm": 0, "efficiency_of_an_ideal_solar_cell_0.5_μm_thick_by_direct_absorption_percent": 15.3}, "ground_state": {"method": "r²SCAN", "program": "dft", "energy_above_hull_meV_per_atom": 0, "magnetic_order": "none"}, "notes_on_the_results": {"notes": ["Every transition is moved up by 0.28 eV, which makes the least direct gap 2.26 eV, as in HSE06. The band gap in HSE06 is 2.13 eV, and without phonons nothing is absorbed between the two.", "The transition across r²SCAN's least direct gap, at Γ, is forbidden or nearly so: its Kane energy 2|p|²/m is under 0.01 eV. The first transition at that point whose mean Kane energy is 1 eV or more lies 0.15 eV higher.", "Some polarisation reaches 1 per μm at 2.26 eV, and at 2.58 eV all of them do, a spread of 0.31 eV. By axis, it is first reached at 2.58 eV along a, 2.26 eV along b and 2.49 eV along c.", "Up to 9 eV, the mean ε₂, smoothed by 0.1 eV, has a peak of 10 at 3.4 eV.", "The mean index rises by 0.4590 from 656 to 486 nm, for an Abbe number of 4.4, which doesn't count, since the crystal absorbs at or near those wavelengths.", "Sunlight (AM1.5G) offers 12.0 mA/cm² above the band gap of 2.13 eV, of which a film 500 nm thick on a mirror, with no reflection at its front, absorbs 9.1 by direct transitions. With only the radiative loss of a perfect absorber with that gap, a film's efficiency would be 15.3%."]}, "run_times": {"this_property": ["HSE06 single point with band energies (28 atoms, 12 k-points, bands at 6 k-points): 42 s on 32 vCPUs (AMD EPYC).", "r²SCAN single point with independent-particle optics (28 atoms, 32 k-points, 185 empty bands, k·p interpolation between the k-points): 8.5 min on 16 vCPUs (AMD EPYC).", "r²SCAN single point with independent-particle optics (28 atoms, 32 k-points, 1 k-point for the optics, 108 empty bands): 52 s on 4 vCPUs (AMD EPYC).", "Together these used 2.7 vCPU-hours."]}}